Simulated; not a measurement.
{"material": "amorphous SiO₂/largely crystalline HfO₂ with an oxide layer of 75% Ge and 25% Pm", "family": "dipole layers between amorphous silica and largely crystalline hafnia", "design": {"dopant": "Ge", "codopant": "Pm", "share": 25}, "added_cations_1e14_per_cm2": {"Ge": 5.44, "Pm": 1.81}, "method": "Learned potentials made this structure. NEP89 quenched the two films, and PET-MAD relaxed them, and then, with every mass set to 25 u, melted the middle of the stack at 5000 K, held it at 3200 K for 4.5 ps, cooled it to 1400 K in 9 ps and then to 100 K, and relaxed it. r²SCAN in our DFT code at 500 eV (PAW, Γ point, dipole correction) then relaxed it for up to 12 steps, towards 0.12 eV/Å. Atoms tagged 0 stayed where the potentials put them, and those tagged 2 moved as one body. The undoped stacks' and crystalline oxides' values were calculated beforehand in our DFT code, with the same PAW files. A threshold shift is the vacuum step of a blank, which is the same stack with a layer of HfO₂, less this stack's. The learned potential is poor for open 4f shells, so it melted La in place of Pm, and only the DFT relaxation tells the two apart. There Pm is trivalent, with its 4f electrons held in the core, so their levels are left out of the gap.", "check_against_measurements": "This method missed its check: for six elements, differences between mean shifts were 0.32 V off, where 0.25 was allowed and predicting no change gives 0.44. That supports a large change's direction, and not its size. The other quantities are unchecked. No measured shift was compared for Ge. No measured shift was compared for Pm.", "limits": "There is no silicon channel, gate metal or fixed charge, and the layer was put at the interface by hand. The potentials have no explicit long-range electrostatics. PET-MAD's energies favour large dipoles more than r²SCAN's do, so it probably exaggerates differences between layers. The slab's free faces can set its gap. The melt's height is fixed by an assumed volume for each oxide, which the added thickness mostly repeats.", "note": "This is one small glass. Its step scatters from glass to glass by 0.6 to 1.2 V, depending on the layer, so only the mean of many is a prediction. A state's shares are as our DFT code divides it among the atoms, and another division would give other shares.", "caution": "Some of these results are doubtful; see the notes after them.", "zero_of_the_shifts": "The blank only adds HfO₂ to HfO₂, which should shift nothing, yet its vacuum step lies 0.26 ± 0.05 V from that of the stack with no layer, for an unknown cause. So the zero of these shifts is unsure by about that much, and those from the blank were mostly more negative than the measured ones. This layer's mean shift is negative from the blank and positive from the stack with no layer, so the calculation doesn't show which way it moves a threshold.", "threshold_shift_of_all_cells_V": {"mean": -0.128, "standard_error": 0.075, "cells": 126, "mean_from_the_stack_with_no_layer": 0.147}, "r2SCAN": {"vacuum_step_hafnia_less_silica_eV": -1.441, "slab_gap_eV": 3.619, "highest_filled_state_shares": {"Si": 0.05, "O": 0.94, "Hf": 0.0, "Ge": 0.0, "Pm": 0.0}, "lowest_empty_state_shares": {"Si": 0.02, "O": 0.61, "Hf": 0.08, "Ge": 0.26, "Pm": 0.03}, "threshold_shift_V": -0.185, "largest_force_left_eV_per_angstrom": 0.046, "dopants": {"Ge": {"effective_coordination_number": 4.11, "oxygen_bond_angstrom": 1.77, "share_of_its_oxygens_on_Si": 0.3, "share_of_its_oxygens_on_Hf": 0.5}, "Pm": {"effective_coordination_number": 4.09, "oxygen_bond_angstrom": 2.271, "share_of_its_oxygens_on_Si": 0.7, "share_of_its_oxygens_on_Hf": 0.2}}, "Si_O_Si_bridges": 41, "oxygens_on_one_Si": 14, "O_O_bonds": 0}, "structure_from_the_learned_potentials": {"cell_angstrom": [10.5, 10.5, 29.0], "elements": "Si Si O O Si O O Si O Si Si Si O O O O Si Si O O O O Si O O O O O Si O Si O O O O O Si O Si O Si O O O O O O O O O Si O Si Si Si Si O Si O O O O O Si Si O O O O O O Si O O O O O O Hf O O O O O Hf O O Hf O Hf O O Hf O O O Hf Hf O Hf Hf O O Hf O O O O Hf Hf O Hf Hf Hf O O O O Hf O O O O O O O Hf O Hf Hf O O Hf O O O O Hf Hf Hf O Hf O O O O Ge Ge Ge O O O O O O Ge Ge Pm Ge O O O Pm O O O O", "tags": "10011110111001011101001010100101101010011100011111101000111000010011101011221221211222222111112112122221121222212121111222111111212221212121112211111111111111111111111", "positions_angstrom": [[7.586, 3.922, 15.297], [10.06, 7.42, 6.175], [2.42, 7.739, 7.313], [3.184, 8.054, 9.717], [9.589, 1.478, 15.952], [0.724, 3.636, 9.333], [7.288, 5.823, 12.76], [6.4, 3.985, 6.721], [5.152, 9.922, 10.074], [0.863, 1.2, 11.747], [8.429, 1.845, 11.093], [7.18, 6.887, 5.868], [9.618, 8.591, 7.226], [5.71, 3.427, 11.68], [2.889, 2.609, 8.237], [0.816, 9.144, 9.539], [0.262, 5.084, 9.959], [7.948, 4.534, 9.415], [6.654, 5.325, 5.778], [0.284, 5.255, 11.586], [2.307, 5.9, 5.517], [6.117, 7.909, 5.138], [6.474, 6.352, 11.463], [0.992, 3.598, 6.711], [4.098, 4.271, 9.882], [8.722, 7.001, 5.309], [9.61, 7.287, 12.964], [6.251, 1.048, 8.285], [8.091, 9.01, 7.591], [6.507, 3.576, 14.172], [3.432, 8.661, 8.163], [1.878, 0.81, 10.498], [10.386, 7.659, 20.442], [0.709, 1.144, 8.159], [8.331, 3.129, 10.121], [4.889, 4.062, 7.291], [0.54, 6.553, 12.597], [2.571, 5.163, 7.992], [4.986, 8.916, 5.763], [1.052, 6.432, 9.484], [1.521, 0.068, 9.094], [1.486, 7.643, 11.724], [0.806, 8.001, 5.271], [0.138, 6.085, 6.935], [6.625, 2.439, 6.14], [0.532, 1.617, 15.18], [7.235, 0.834, 10.727], [1.213, 6.076, 13.932], [9.856, 1.099, 11.098], [9.296, 5.391, 9.386], [4.405, 4.413, 11.468], [2.778, 10.134, 8.156], [1.553, 7.803, 10.1], [1.266, 2.675, 8.046], [3.678, 4.028, 8.357], [6.469, 0.862, 6.66], [6.894, 5.503, 10.162], [6.425, 2.634, 12.879], [7.984, 2.306, 12.584], [7.447, 4.266, 7.92], [7.717, 10.283, 6.604], [4.834, 8.659, 7.369], [3.55, 8.438, 5.076], [6.533, 0.026, 9.531], [1.484, 5.181, 6.766], [7.299, 7.582, 7.354], [3.321, 4.126, 12.55], [7.69, 9.46, 9.073], [8.863, 0.136, 15.423], [5.354, 0.035, 5.735], [4.874, 6.012, 11.662], [2.321, 7.546, 5.698], [2.696, 0.988, 20.216], [3.613, 9.519, 17.515], [3.679, 4.336, 23.873], [6.124, 7.83, 23.92], [7.741, 0.588, 20.275], [6.444, 6.078, 22.108], [7.561, 0.831, 22.388], [5.05, 8.25, 19.617], [3.723, 6.075, 21.912], [10.324, 0.979, 20.294], [2.664, 7.827, 20.321], [8.978, 9.578, 21.911], [7.561, 4.33, 22.394], [8.932, 7.831, 23.869], [3.678, 0.831, 23.863], [2.312, 7.828, 22.39], [6.119, 0.826, 23.913], [6.536, 4.427, 18.497], [5.17, 0.5, 19.283], [8.053, 5.937, 18.083], [6.751, 9.446, 19.455], [7.624, 7.764, 20.317], [8.925, 0.833, 23.865], [2.754, 6.23, 18.203], [8.274, 9.07, 16.393], [10.226, 6.078, 23.497], [1.829, 9.476, 15.359], [2.312, 4.33, 22.394], [4.977, 9.576, 23.492], [6.443, 2.581, 22.106], [1.198, 9.579, 22.11], [9.619, 5.909, 16.78], [3.07, 1.483, 14.615], [6.123, 4.326, 23.924], [1.259, 9.788, 18.934], [8.971, 2.584, 21.912], [4.974, 6.077, 23.5], [2.309, 0.83, 22.393], [3.722, 2.586, 21.914], [1.546, 4.481, 18.125], [7.564, 7.828, 22.394], [3.841, 2.83, 19.802], [1.193, 6.078, 22.103], [1.208, 10.454, 12.825], [8.701, 9.098, 18.471], [0.067, 5.847, 18.58], [8.88, 2.378, 19.77], [8.93, 4.336, 23.87], [3.725, 9.576, 21.908], [1.192, 2.579, 22.103], [2.57, 4.392, 20.159], [2.49, 2.624, 18.212], [5.093, 2.869, 18.238], [0.085, 3.226, 19.098], [9.996, 9.45, 19.959], [7.444, 2.362, 18.307], [10.224, 9.578, 23.499], [4.061, 6.373, 19.809], [0.874, 7.826, 23.92], [0.868, 0.83, 23.922], [4.974, 2.579, 23.499], [5.616, 1.499, 16.077], [0.872, 4.326, 23.92], [7.999, 4.31, 20.153], [3.681, 7.829, 23.862], [3.364, 9.56, 19.534], [10.223, 2.579, 23.497], [9.067, 6.309, 19.869], [0.484, 4.491, 16.425], [1.07, 1.331, 18.77], [6.448, 9.577, 22.1], [8.971, 6.081, 21.912], [5.141, 4.569, 20.05], [1.043, 2.52, 12.564], [3.416, 8.939, 15.916], [3.88, 5.956, 16.812], [8.222, 6.759, 13.881], [8.7, 2.781, 15.589], [6.691, 10.081, 17.486], [3.161, 4.488, 16.325], [7.46, 7.953, 14.88], [9.966, 1.249, 17.506], [9.764, 7.757, 16.293], [4.737, 0.906, 14.737], [1.614, 0.447, 14.44], [1.847, 3.908, 14.247], [5.977, 1.323, 17.821], [5.561, 1.271, 13.242], [4.506, 9.646, 14.65], [6.709, 4.313, 16.533], [4.521, 8.787, 11.801], [8.542, 5.302, 14.981], [3.791, 7.256, 15.643], [6.492, 7.949, 11.475], [5.237, 6.028, 17.944]]}, "structure_after_r2SCAN": {"cell_angstrom": [10.5, 10.5, 29.0], "elements": "Si Si O O Si O O Si O Si Si Si O O O O Si Si O O O O Si O O O O O Si O Si O O O O O Si O Si O Si O O O O O O O O O Si O Si Si Si Si O Si O O O O O Si Si O O O O O O Si O O O O O O Hf O O O O O Hf O O Hf O Hf O O Hf O O O Hf Hf O Hf Hf O O Hf O O O O Hf Hf O Hf Hf Hf O O O O Hf O O O O O O O Hf O Hf Hf O O Hf O O O O Hf Hf Hf O Hf O O O O Ge Ge Ge O O O O O O Ge Ge Pm Ge O O O Pm O O O O", "tags": "10011110111001011101001010100101101010011100011111101000111000010011101011221221211222222111112112122221121222212121111222111111212221212121112211111111111111111111111", "positions_angstrom": [[7.721, 3.72, 15.242], [10.06, 7.42, 6.175], [2.42, 7.739, 7.313], [3.215, 8.045, 9.721], [9.749, 1.284, 15.888], [0.739, 3.645, 9.318], [7.374, 5.725, 12.746], [6.4, 3.985, 6.721], [5.178, 9.918, 10.114], [0.928, 1.191, 11.74], [8.507, 1.835, 11.047], [7.18, 6.887, 5.868], [9.618, 8.591, 7.226], [5.764, 3.379, 11.651], [2.889, 2.609, 8.237], [0.866, 9.165, 9.613], [0.285, 5.095, 9.934], [7.995, 4.516, 9.396], [6.654, 5.325, 5.778], [0.324, 5.208, 11.554], [2.307, 5.9, 5.517], [6.117, 7.909, 5.138], [6.547, 6.292, 11.478], [0.992, 3.598, 6.711], [4.109, 4.269, 9.881], [8.722, 7.001, 5.309], [9.732, 7.169, 13.028], [6.251, 1.048, 8.285], [8.091, 9.01, 7.591], [6.573, 3.451, 14.161], [3.432, 8.661, 8.163], [1.935, 0.875, 10.47], [10.589, 7.406, 20.389], [0.709, 1.144, 8.159], [8.423, 3.107, 10.059], [4.889, 4.062, 7.291], [0.65, 6.437, 12.61], [2.571, 5.163, 7.992], [4.986, 8.916, 5.763], [1.064, 6.457, 9.479], [1.541, 0.088, 9.107], [1.576, 7.568, 11.754], [0.806, 8.001, 5.271], [0.138, 6.085, 6.935], [6.625, 2.439, 6.14], [0.717, 1.49, 15.177], [7.294, 0.847, 10.695], [1.356, 5.888, 13.9], [9.93, 1.087, 11.072], [9.322, 5.405, 9.355], [4.458, 4.366, 11.464], [2.778, 10.134, 8.156], [1.586, 7.8, 10.137], [1.266, 2.675, 8.046], [3.678, 4.028, 8.357], [6.469, 0.862, 6.66], [6.933, 5.45, 10.168], [6.5, 2.567, 12.824], [8.074, 2.319, 12.528], [7.447, 4.266, 7.92], [7.717, 10.283, 6.604], [4.834, 8.659, 7.369], [3.55, 8.438, 5.076], [6.541, 0.029, 9.541], [1.484, 5.181, 6.766], [7.299, 7.582, 7.354], [3.4, 4.06, 12.564], [7.684, 9.453, 9.07], [9.087, -0.081, 15.331], [5.354, 0.035, 5.735], [4.938, 5.968, 11.672], [2.321, 7.546, 5.698], [2.874, 0.761, 20.152], [3.801, 9.352, 17.421], [3.88, 4.102, 23.82], [6.325, 7.596, 23.868], [7.916, 0.366, 20.231], [6.645, 5.845, 22.055], [7.762, 0.597, 22.335], [5.238, 8.021, 19.535], [3.924, 5.841, 21.859], [10.506, 0.742, 20.212], [2.861, 7.604, 20.262], [9.178, 9.344, 21.858], [7.762, 4.096, 22.341], [9.132, 7.597, 23.816], [3.878, 0.597, 23.81], [2.513, 7.594, 22.337], [6.32, 0.592, 23.86], [6.716, 4.196, 18.468], [5.349, 0.25, 19.225], [8.22, 5.726, 18.039], [6.945, 9.222, 19.415], [7.82, 7.536, 20.271], [9.126, 0.599, 23.812], [2.913, 6.01, 18.136], [8.497, 8.884, 16.358], [10.426, 5.844, 23.444], [1.979, 9.338, 15.271], [2.513, 4.096, 22.342], [5.178, 9.342, 23.439], [6.644, 2.347, 22.053], [1.398, 9.345, 22.057], [9.772, 5.686, 16.723], [3.22, 1.358, 14.536], [6.324, 4.092, 23.871], [1.45, 9.554, 18.856], [9.172, 2.35, 21.859], [5.175, 5.843, 23.447], [2.51, 0.596, 22.34], [3.923, 2.352, 21.861], [1.708, 4.258, 18.048], [7.765, 7.594, 22.341], [4.007, 2.599, 19.738], [1.394, 5.844, 22.05], [1.29, 10.402, 12.761], [8.901, 8.848, 18.442], [0.232, 5.602, 18.517], [9.067, 2.142, 19.712], [9.13, 4.102, 23.817], [3.926, 9.342, 21.855], [1.393, 2.345, 22.05], [2.752, 4.176, 20.099], [2.663, 2.406, 18.146], [5.267, 2.63, 18.193], [0.268, 2.986, 19.023], [10.216, 9.196, 19.911], [7.615, 2.133, 18.269], [10.425, 9.344, 23.446], [4.226, 6.136, 19.749], [1.075, 7.592, 23.867], [1.069, 0.596, 23.869], [5.175, 2.345, 23.446], [5.762, 1.254, 16.022], [1.073, 4.093, 23.867], [8.197, 4.079, 20.102], [3.882, 7.595, 23.809], [3.558, 9.334, 19.455], [10.424, 2.345, 23.444], [9.248, 6.078, 19.815], [0.652, 4.276, 16.346], [1.246, 1.096, 18.687], [6.649, 9.343, 22.047], [9.172, 5.847, 21.859], [5.323, 4.338, 20.009], [1.1, 2.477, 12.609], [3.563, 8.776, 15.822], [4.044, 5.761, 16.748], [8.336, 6.594, 13.889], [8.824, 2.558, 15.506], [6.93, 9.898, 17.449], [3.333, 4.305, 16.212], [7.586, 7.752, 14.938], [10.1, 1.027, 17.449], [9.951, 7.532, 16.258], [4.879, 0.751, 14.649], [1.761, 0.329, 14.374], [1.992, 3.77, 14.248], [6.155, 1.092, 17.763], [5.693, 1.171, 13.17], [4.605, 9.488, 14.499], [6.9, 4.085, 16.518], [4.583, 8.626, 11.726], [8.676, 5.101, 14.93], [3.952, 7.09, 15.602], [6.574, 7.885, 11.499], [5.394, 5.786, 17.887]]}, "notes_on_the_results": {"known_limit": "Where our DFT code holds a lanthanide's 4f shell in the core, it uses pslibrary's PAW files with an added f projector. That projector was set by agreement with VASP, so a repeat in VASP isn't wholly independent. "}, "run_times": ["melt and quench of 2 cells with the learned potential PET-MAD, 64 runs (167 atoms): 2,065 to 4,726 s each on 4 vCPUs (AMD EPYC, Intel Xeon).", "r²SCAN relaxation in our DFT code, 127 runs (167 atoms): 105 to 1,175 s each on 16 vCPUs (AMD EPYC, Intel Xeon).", "HSE06 single point in our DFT code, 4 runs (167 atoms): 451 to 855 s each on 16 vCPUs (AMD EPYC)."]}